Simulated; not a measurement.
{"formula": "BaC2", "space_group": "I4/mmm", "property": "relaxed structure and ground state", "method": {"name": "LAK", "program": "VASP 6.6.1", "in_general": "The crystal is relaxed with density functional theory in VASP, a plane-wave PAW code, using LAK, a meta-GGA functional, with spin. DFT starts from a learned potential's guess (PET-MAD or PET-OMat) where that lies near the starting structure, and from the starting structure too where the guess goes far. A few collinear magnetic orders are tried wherever a moment survives, and the relaxation keeps the starting symmetry unless such an order lowers it. All this is at 0 K, for perfectly ordered crystals, without zero-point energy, spin–orbit coupling, a Hubbard U or long-range dispersion forces. VASP gives the energies, forces and stresses, and our own optimiser moves the atoms and the cell, with the stress corrected for the finite cutoff."}, "values": {"volume_Å3_per_atom": 23.58, "density_g_per_cm3": 3.79, "formation_energy_eV_per_atom": -0.08, "band_gap_eV": 2.04, "least_direct_gap_eV": 2.7, "magnetic_order": "none"}, "structure": {"cell": {"a": 4.409, "c": 7.277}, "sites": [["Ba", "2a", 0, 0, 0], ["C", "4e", 0, 0, 0.4135]], "relaxed_in": "LAK", "starting_structure": "a calculated one from the Materials Project", "before_relaxation": {"space_group": "I4/mmm", "cell": {"a": 4.407, "c": 7.269}, "sites": [["Ba", "2a", 0, 0, 0], ["C", "4e", 0, 0, 0.413]]}}, "notes_on_the_results": {"notes": ["Relaxed BaC₂: space group I4/mmm, 3 atoms in the primitive cell, 23.58 Å³ per atom, 3.79 g/cm³", "Neighbours: Ba has 10 C (2 at 3.01 and 8 at 3.18 Å). C has 1 C at 1.26 Å and 5 Ba (1 at 3.01 and 4 at 3.18 Å).", "Formation energy: −0.080 eV per atom, from bcc Ba (space group Im-3m) and graphite (space group P6_3/mmc).", "Magnetism: no moments survive from a start with parallel spins.", "Band gap (LAK): 2.04 eV, indirect, from a point near k = (0.3, 0.03, 0.58) to the zone-boundary point k = (0.5, 0.5, 0). The least direct gap is 2.70 eV, at the zone-boundary point k = (0.5, 0.5, 0). Here k is in the reciprocal axes of the conventional cell."]}, "run_times": {"this_calculation": ["VASP, LAK single point, 2 runs (3 atoms): 27 s (75 k-points, spin-polarised, light settings) and 36 s (256 k-points) on 4 vCPUs (Intel Xeon).", "The learned potential PET-OMat, finite-difference Hessian to precondition DFT's relaxation (3 atoms): 9 s on 4 vCPUs (Intel Xeon).", "VASP, LAK relaxation (3 atoms, 75 k-points, 3 steps): 47 s on 4 vCPUs (Intel Xeon).", "VASP, LAK single point with band energies (3 atoms, 5×5×5 k-mesh, bands at 128 k-points): 72 s on 4 vCPUs (Intel Xeon).", "Together these used 13 vCPU-minutes."]}}